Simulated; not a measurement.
{"formula": "MnVAsO6", "space_group": "P-31c", "property": "band gap", "method": {"name": "HSE06, without phonons or spin–orbit coupling", "program": "dft", "known_error": "In our tests on 44 magnetic insulators of 3d metals, HSE06 missed the measured gap, mostly an edge of absorption, by 0.7 eV on average, and was usually too wide."}, "notes": ["The least direct gap is taken within one spin.", "HSE06 can hold up moments and open a false gap in a compound that is really a metal, as many with one d electron or a mixed valence are.", "The remaining notes are on the crystal's structure and ground state.", "r²SCAN+U can choose the wrong magnetic order, or give one to a crystal that really has none."], "caution": "The crystal's structure or ground state is in some doubt; see the notes after the results.", "values": {"band_gap_eV": 1.26, "gap_type": "indirect", "valence_top_at": "M", "conduction_bottom_at": "Γ", "least_direct_gap_eV": 1.49, "least_direct_gap_at": "M", "sizes_of_the_largest_moments_within_atomic_spheres_μB": {"Mn": 4.29, "V": 0.12}}, "structure": {"cell": {"a": 4.869, "c": 9.195}, "sites": [["Mn", "2b", 0, 0, 0], ["V", "2c", "1/3", "2/3", 0.25], ["As", "2d", "2/3", "1/3", 0.25], ["O", "12i", 0.0073, 0.371, 0.6395]], "relaxed_in": "r²SCAN+U (U = 1.7 eV on Mn and 1 eV on V)", "starting_structure": "a calculated one from the Alexandria database"}, "ground_state": {"method": "r²SCAN+U", "program": "dft", "energy_above_hull_meV_per_atom": 67, "band_gap_eV": 0.42, "magnetic_order": "ferromagnetic", "kind_of_order_is_decided_in_this_method": false}, "notes_on_the_results": {"notes": ["Both edges belong to the majority spin.", "The remaining notes are on the crystal's structure and ground state.", "The magnetic order is undecided, since the lowest states are too close to rank with confidence.", "The gap depends on the order: in r²SCAN+U and on the same k-points, another state, with opposed spins and no net moment, has a gap that is 0.28 eV wider."]}, "run_times": {"this_property": ["HSE06 single point with band energies (18 atoms, 48 k-points, bands at 3 k-points, spin-polarised): 50 s on 16 vCPUs (AMD EPYC)."]}}